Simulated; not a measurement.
{"formula": "NbAgAu", "space_group": "P4/nmm", "property": "orbital make-up of the electronic states", "method": {"name": "r²SCAN, with Löwdin's projections of the states", "program": "our DFT code", "known_error": "In our tests on 61 crystals, our DFT code and VASP agreed within 0.05 eV on a centre and 1 point on a share nine times in ten, but another choice of orbitals often changes a share by 10 to 60% of itself, and typically moves a centre by 0.1 eV, or by 0.3 for an early metal's d and 0.7 for a metal's p."}, "notes": ["Our DFT code projects the states on free atoms' orbitals, made orthogonal by Löwdin's method, and our own script averages over energy, so counts and shares are approximate.", "A shell's centre is the mean energy of the middle 80% of its filled states, over all its element's atoms, and its marks are the means around their 10% and 90% points. Its count includes its share of the bonds, so a formally empty shell has one too.", "Energies are from the Fermi level, and states are counted down to −12 eV, or −17 for Nb 4d. A shell may have gaps between its marks, so its centre is a mean and needn't be a level. Weight in a distant band can pull a mark far out, and the centre too.", "Densities of states are of both spins, and are converged to about 5%, except beside narrow peaks and in dips. Those at the Fermi level are averaged over about 0.1 eV, so beside a steep edge they take in its tail.", "The rest of the states lies in shells that aren't named, such as most elements' outer s, or in no orbital, as between the atoms. Most metals' empty p shells aren't projected on, so their neighbours' counts and shares take in part of that weight.", "These states are calculated without spin–orbit coupling, which would split Au 5d."], "values": {"filled_shells": {"Nb 4d": {"electrons_per_atom": 4.3, "centre_eV": -2.02, "lower_mark_eV": -5.0, "upper_mark_eV": -0.5}, "Ag 4d": {"electrons_per_atom": 9.9, "centre_eV": -4.59, "lower_mark_eV": -6.2, "upper_mark_eV": -3.2}, "Au 5d": {"electrons_per_atom": 9.6, "centre_eV": -4.94, "lower_mark_eV": -6.4, "upper_mark_eV": -2.8}}, "states_at_the_fermi_level_per_eV_per_atom": 0.36, "mean_states_per_eV_per_atom_in_ranges_from_the_fermi_level": {"−1.5 to 0 eV": 0.58, "−0.3 to 0 eV": 0.5, "0 to 0.3 eV": 0.28, "0 to 1.5 eV": 0.46}, "shares_at_the_fermi_level_percent": {"Nb 4d": 58, "Au 5d": 7, "Ag 4d": 3, "the rest": 32}, "states_at_the_fermi_level_per_eV_per_atom_of_its_element": {"Nb 4d": 0.63, "Ag 4d": 0.03, "Au 5d": 0.077}}, "structure": {"origin_choice": 2, "cell": {"a": 2.853, "c": 12.903}, "sites": [["Nb", "2c", 0.25, 0.25, 0.0879], ["Ag", "2c", 0.25, 0.25, 0.4182], ["Au", "2c", 0.25, 0.25, 0.749]], "relaxed_in": "r²SCAN", "starting_structure": "a calculated one from the Alexandria database"}, "ground_state": {"method": "r²SCAN", "program": "our DFT code", "energy_above_hull_meV_per_atom": 22, "magnetic_order": "none"}, "notes_on_the_results": {"notes": ["Within 1.5 eV of the Fermi level the density of states, per eV and atom and averaged over about 0.1 eV, is highest (0.86) at −1.25 eV. Within 1.5 eV of the Fermi level it is lowest (0.28) at +0.15 eV.", "The remaining notes are on the crystal's structure and ground state.", "The crystal's relaxation began in space group Cmme with 6 atoms in the primitive cell, and ended within 0.03 Å of the higher symmetry of space group P4/nmm."]}, "run_times": {"this_property": ["Our DFT code, r²SCAN single point with density of states (6 atoms, 432 k-points, 2,645-point k-mesh for the density of states): 30 s on 4 vCPUs (AMD EPYC)."]}}